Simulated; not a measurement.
{"formula": "ZnS", "space_group": "P3m1", "property": "electronic permittivity and Born charges", "method": {"name": "HSE06 perturbation theory, with the ions held, on the structure from r²SCAN", "program": "dft", "known_error": "In our tests of HSE06 on 19 crystals without moments, the electronic permittivity was typically 2% from the measured one, and at worst 35% too low."}, "notes": ["The indices and the reflectance, at normal incidence, hold well below the gap and above the vibrations, and the polarisability is by Clausius and Mossotti's relation. A single permittivity is a mean over directions, and the single index and the reflectance follow from the mean electronic permittivity. The principal indices are listed lowest first, and the birefringence is their spread.", "Tensors have x along a and y in the plane of a and b, and a Born tensor is that of the atom at its site's listed position, with a row for each direction of the field. An element's sites are numbered in the structure's order.", "The structure's stability wasn't tested in HSE06.", "The remaining notes are on the crystal's structure and ground state.", "The gap in r²SCAN is typically 20 to 30% too narrow, by our tests."], "values": {"electronic_permittivity": 5.14, "refractive_index": 2.27, "principal_refractive_indices": [2.265, 2.265, 2.269], "birefringence": 0.004, "reflectance_below_the_gap": 0.15, "electronic_polarisability_Å3_per_formula_unit": 5.42, "electronic_permittivity_tensor": [[5.13, 0, 0], [0, 5.13, 0], [0, 0, 5.15]], "born_charges_e": [{"site": "Zn1", "mean": 2.01}, {"site": "Zn2", "mean": 2.0, "tensor": [[1.98, 0, 0], [0, 1.98, 0], [0, 0, 2.04]]}, {"site": "Zn3", "mean": 2.0, "tensor": [[1.98, 0, 0], [0, 1.98, 0], [0, 0, 2.04]]}, {"site": "Zn4", "mean": 2.01, "tensor": [[2.01, 0, 0], [0, 2.01, 0], [0, 0, 2.0]]}, {"site": "Zn5", "mean": 2.01, "tensor": [[2.01, 0, 0], [0, 2.01, 0], [0, 0, 2.0]]}, {"site": "Zn6", "mean": 2.01, "tensor": [[2.01, 0, 0], [0, 2.01, 0], [0, 0, 2.0]]}, {"site": "Zn7", "mean": 2.0}, {"site": "Zn8", "mean": 2.01}, {"site": "Zn9", "mean": 2.01, "tensor": [[2.01, 0, 0], [0, 2.01, 0], [0, 0, 2.0]]}, {"site": "Zn10", "mean": 2.01, "tensor": [[2.01, 0, 0], [0, 2.01, 0], [0, 0, 2.0]]}, {"site": "Zn11", "mean": 2.01, "tensor": [[2.01, 0, 0], [0, 2.01, 0], [0, 0, 2.0]]}, {"site": "Zn12", "mean": 2.0}, {"site": "Zn13", "mean": 2.01, "tensor": [[2.01, 0, 0], [0, 2.01, 0], [0, 0, 2.0]]}, {"site": "Zn14", "mean": 2.01, "tensor": [[2.01, 0, 0], [0, 2.01, 0], [0, 0, 2.0]]}, {"site": "Zn15", "mean": 2.01, "tensor": [[2.01, 0, 0], [0, 2.01, 0], [0, 0, 2.0]]}, {"site": "Zn16", "mean": 2.01, "tensor": [[2.01, 0, 0], [0, 2.01, 0], [0, 0, 2.0]]}, {"site": "S1", "mean": -2.0, "tensor": [[-1.99, 0, 0], [0, -1.99, 0], [0, 0, -2.02]]}, {"site": "S2", "mean": -2.0, "tensor": [[-1.99, 0, 0], [0, -1.99, 0], [0, 0, -2.02]]}, {"site": "S3", "mean": -2.0}, {"site": "S4", "mean": -2.01, "tensor": [[-2.01, 0, 0], [0, -2.01, 0], [0, 0, -2.0]]}, {"site": "S5", "mean": -2.01, "tensor": [[-2.01, 0, 0], [0, -2.01, 0], [0, 0, -2.0]]}, {"site": "S6", "mean": -2.01, "tensor": [[-2.01, 0, 0], [0, -2.01, 0], [0, 0, -2.0]]}, {"site": "S7", "mean": -2.0, "tensor": [[-1.99, 0, 0], [0, -1.99, 0], [0, 0, -2.02]]}, {"site": "S8", "mean": -2.01, "tensor": [[-2.01, 0, 0], [0, -2.01, 0], [0, 0, -2.0]]}, {"site": "S9", "mean": -2.01, "tensor": [[-2.01, 0, 0], [0, -2.01, 0], [0, 0, -2.0]]}, {"site": "S10", "mean": -2.01, "tensor": [[-2.01, 0, 0], [0, -2.01, 0], [0, 0, -2.0]]}, {"site": "S11", "mean": -2.01, "tensor": [[-2.01, 0, 0], [0, -2.01, 0], [0, 0, -2.0]]}, {"site": "S12", "mean": -2.0, "tensor": [[-1.99, 0, 0], [0, -1.99, 0], [0, 0, -2.02]]}, {"site": "S13", "mean": -2.01, "tensor": [[-2.01, 0, 0], [0, -2.01, 0], [0, 0, -2.0]]}, {"site": "S14", "mean": -2.01, "tensor": [[-2.01, 0, 0], [0, -2.01, 0], [0, 0, -2.0]]}, {"site": "S15", "mean": -2.01, "tensor": [[-2.01, 0, 0], [0, -2.01, 0], [0, 0, -2.0]]}, {"site": "S16", "mean": -2.01, "tensor": [[-2.01, 0, 0], [0, -2.01, 0], [0, 0, -2.0]]}]}, "measured": ["Measured on ZnS (zincblende, F-43m): electronic permittivity 5.07.", "Measured on ZnS (zincblende, F-43m): electronic permittivity 5.", "Measured on ZnS (phase not stated): refractive index 2.3 (approximate).", "Measured on ZnS (zincblende, F-43m): refractive index 2.36 (single crystal, n0).", "Measured on ZnS (phase not stated): refractive index 2.37 (single value).", "Measured on ZnS (wurtzite, P63mc): size of the birefringence 0.004 (single crystal, at 1400 nm)."], "structure": {"cell": {"a": 3.811, "c": 49.799}, "sites": [["Zn", "1a", 0, 0, 0], ["Zn", "1a", 0, 0, 0.1251], ["Zn", "1a", 0, 0, 0.2503], ["Zn", "1a", 0, 0, 0.4377], ["Zn", "1a", 0, 0, 0.6252], ["Zn", "1a", 0, 0, 0.8126], ["Zn", "1b", "1/3", "2/3", 0.0626], ["Zn", "1b", "1/3", "2/3", 0.3127], ["Zn", "1b", "1/3", "2/3", 0.5002], ["Zn", "1b", "1/3", "2/3", 0.6876], ["Zn", "1b", "1/3", "2/3", 0.8751], ["Zn", "1c", "2/3", "1/3", 0.1877], ["Zn", "1c", "2/3", "1/3", 0.3752], ["Zn", "1c", "2/3", "1/3", 0.5627], ["Zn", "1c", "2/3", "1/3", 0.7501], ["Zn", "1c", "2/3", "1/3", 0.9375], ["S", "1a", 0, 0, 0.0469], ["S", "1a", 0, 0, 0.172], ["S", "1a", 0, 0, 0.2971], ["S", "1a", 0, 0, 0.4846], ["S", "1a", 0, 0, 0.672], ["S", "1a", 0, 0, 0.8594], ["S", "1b", "1/3", "2/3", 0.1095], ["S", "1b", "1/3", "2/3", 0.3596], ["S", "1b", "1/3", "2/3", 0.547], ["S", "1b", "1/3", "2/3", 0.7345], ["S", "1b", "1/3", "2/3", 0.9219], ["S", "1c", "2/3", "1/3", 0.2346], ["S", "1c", "2/3", "1/3", 0.4221], ["S", "1c", "2/3", "1/3", 0.6095], ["S", "1c", "2/3", "1/3", 0.797], ["S", "1c", "2/3", "1/3", 0.9844]], "relaxed_in": "r²SCAN", "starting_structure": "a calculated one from the Materials Project"}, "ground_state": {"method": "r²SCAN", "program": "dft", "energy_above_hull_meV_per_atom": 0, "magnetic_order": "none"}, "run_times": {"this_property": ["HSE06 single point (32 atoms, 25 k-points): 1.8 min on 16 vCPUs (Intel Xeon).", "HSE06 DFPT permittivity and Born charges with their ground state (32 atoms, 25 k-points, further k-points of its own for the field's response): 13 min on 32 vCPUs (Intel Xeon).", "Together these used 7.2 vCPU-hours."]}}